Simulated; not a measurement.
{"material": "TiAl₂ on O-terminated diamond(110)", "family": "contacts to diamond", "design": {"semiconductor": "diamond", "face": "(110)", "contact": "TiAl2", "termination": "O"}, "name": "TiAl₂ on O-terminated diamond(110)", "semiconductor": "diamond", "semiconductor_face": "(110)", "contact": "TiAl2", "contact_structure": "relaxed from COD 1528043", "contact_space_group": "Cmmm", "spin": "none, so any magnetic order is left out", "terminating_element": "O", "segregated_element": null, "method": "Periodic cells of alternating semiconductor and contact, each with two interfaces and its own orientation of the contact, which takes the strain. The learned potential PET-MAD chose each cell's endings and arrangement. Our DFT code then relaxed all but the semiconductor's middle in r²SCAN (PAW, 480 eV). A barrier joins r²SCAN's Fermi level to the bulk's HSE06 band edges through the electrostatic potential in that middle, with spin–orbit coupling in the valence edge. It and the interface energy are means of the cell's two interfaces. The interface energy is against the bulk semiconductor and the strained contact, whose strain energy is the learned potential's, at the chemical potentials given, which are in the middle of any range that is left free, and against the pure element for any added atoms. That with no reservoir has each cell at the potentials that favour it least, of those that the two crystals allow. A relaxation has settled once its forces are under 0.12 eV/Å and the next step promises under 0.03 eV, or once they are under 0.35 eV/Å and two steps have gained under 0.03 eV.", "check_against_measurements": {"summary": "This method failed its comparison with measurements on such contacts. Against published hole barriers of 38 contacts on bare or terminated diamond, it was 0.62 eV off (root mean square), and 0.31 eV too high on average. The difference between two contacts or terminations was 0.66 eV off, which ties with the 0.67 eV of predicting none. Compounds and interface energies are unchecked. That comparison came before terminated faces were made to keep their order, and a rerun of most of those cases was no better. The calculated gap is 5.30 eV, against a measured 5.47 (as quoted by Baumann and Nemanich, Journal of Applied Physics 83, 2072, 1998). So these values are this method's, and aren't known to be a real contact's.", "properties": {}}, "notes": ["with one cell, the barrier is that of the arrangement found, and another search could give a different one", "the interface energy includes the added atoms' binding, against their own gas or crystal, so it can be negative", "every interface is clean and at 0 K; the search lets the outer 3 to 4 Å of each crystal mix, which for a reactive metal can take up most or all of the contact, as that may be only 11 Å thick", "the search is short and can miss the lowest arrangement, and the barriers have no image lowering or band bending", "the k-mesh is shifted to leave out the zone's centre, so states at a band's very edge aren't sampled; a negative barrier means that the Fermi level lies in the band, and its size is rough", "VASP supplied the band edges' small steps from the k-mesh to the true extrema, and the spin–orbit shift", "each face has one terminating atom for each of its outer atoms, and the search favoured arrangements that keep that layer on it under the contact"], "electron_barrier_eV": 3.34, "hole_barrier_eV": 1.96, "hse06_band_gap_eV": 5.3, "interface_energy_J_per_m2": -3.2, "interface_energy_with_no_reservoir_J_per_m2": -2.69, "values_are": "means over the cells", "cells_without_a_result": 0, "barrier_standard_error_eV": 0.52, "barrier_standard_error_is": "from the 0.52 eV by which such a contact's cells usually scatter", "chemical_potentials_against_the_elements_eV": {"C": 0.0, "Ti": -0.71, "Al": -0.36}, "cells": [{"contact_face": "(001)", "contact_strains_percent": [-0.6, -4.5], "area_angstrom2": 44.8, "formula": "C120Al24O20Ti16", "electron_barrier_eV": 3.34, "hole_barrier_eV": 1.96, "interface_energy_J_per_m2": -3.2, "k_mesh": [4, 4, 1], "largest_force_eV_per_angstrom": 0.194, "relaxation_settled": true, "thickest_mixed_layer_angstrom": 0.0, "contact_atoms": 40, "contact_atoms_over_3.6_angstrom_from_the_semiconductors": 30, "structure_from_the_learned_potential": {"lattice_angstrom": [[-5.035, 3.561, 0.0], [-2.518, -7.121, 0.0], [0.28, 3.657, 31.342]], "species": ["Al", "Al", "Al", "Al", "Al", "Al", "Ti", "Ti", "Ti", "Ti", "O", "O", "O", "O", "O", "O", "O", "O", "O", "O", "C", "C", "C", "C", "C", "C", "C", "C", "C", "C", "C", "C", "C", "C", "C", "C", "C", "C", "C", "C", "C", "C", "C", "C", "C", "C", "C", "C", "C", "C", "C", "C", "C", "C", "C", "C", "C", "C", "C", "C", "C", "C", "C", "C", "C", "C", "C", "C", "C", "C", "C", "C", "C", "C", "C", "C", "C", "C", "C", "C", "C", "C", "C", "C", "C", "C", "C", "C", "C", "C", "C", "C", "C", "C", "C", "C", "C", "C", "C", "C", "C", "C", "C", "C", "C", "C", "C", "C", "C", "C", "C", "C", "C", "C", "C", "C", "C", "C", "C", "C", "C", "C", "C", "C", "C", "C", "C", "C", "C", "C", "C", "C", "C", "C", "C", "C", "C", "C", "C", "C", "O", "O", "O", "O", "O", "O", "O", "O", "O", "O", "Al", "Al", "Ti", "Ti", "Ti", "Ti", "Al", "Al", "Al", "Al", "Al", "Al", "Ti", "Ti", "Al", "Al", "Ti", "Ti", "Al", "Al", "Al", "Al", "Al", "Al", "Ti", "Ti", "Al", "Al", "Ti", "Ti"], "cartesian_positions_angstrom": [[-1.029, 0.137, -11.674], [-4.624, -4.596, -11.658], [-6.01, -2.27, -11.652], [-4.624, 1.321, -11.629], [-2.219, -3.434, -11.626], [-3.431, -1.107, -11.603], [-1.269, -1.679, -9.467], [-4.7, -2.488, -9.222], [-2.518, -5.858, -9.297], [-2.855, 1.013, -9.292], [-4.98, -0.842, -8.426], [-2.492, -4.317, -8.4], [-5.071, -4.321, -8.484], [-2.532, -0.729, -8.407], [-5.074, 2.887, -8.448], [-3.848, -6.122, -7.959], [-6.254, -2.601, -7.937], [-1.245, -2.592, -7.941], [-3.887, 0.974, -7.875], [-3.683, -2.647, -7.806], [-5.017, -0.978, -6.973], [-2.515, -4.527, -6.969], [-5.05, -4.503, -6.975], [-5.051, 2.629, -6.96], [-2.513, -0.955, -6.938], [-3.799, -5.338, -6.852], [-6.283, -1.796, -6.84], [-3.798, 1.801, -6.834], [-1.255, -1.798, -6.845], [-3.754, -1.789, -6.789], [-5.028, 0.012, -5.705], [-7.564, -3.539, -5.703], [-2.52, 0.018, -5.698], [-5.039, -3.547, -5.694], [-2.51, -3.554, -5.695], [-3.787, -6.236, -5.64], [-6.296, -2.682, -5.632], [-3.782, 0.894, -5.63], [-1.252, -2.682, -5.64], [-3.771, -2.685, -5.603], [-5.028, -0.898, -4.421], [-2.516, -0.896, -4.416], [-5.038, -4.458, -4.413], [-5.039, 2.665, -4.418], [-2.514, -4.459, -4.422], [-3.777, -5.345, -4.4], [-6.289, -1.783, -4.394], [-3.78, 1.777, -4.392], [-1.256, -1.784, -4.396], [-3.772, -1.787, -4.38], [-2.518, 0.0, -3.147], [-3.777, -2.67, -3.147], [-5.036, -3.561, -3.147], [-3.777, 0.89, -3.147], [0.0, 0.0, -3.147], [-1.259, -2.67, -3.147], [-2.518, -3.561, -3.147], [-1.259, 0.89, -3.147], [-5.036, 0.0, -3.147], [-6.294, -2.67, -3.147], [-3.777, -5.341, -1.888], [-2.518, -0.89, -1.888], [-3.777, -1.78, -1.888], [-5.036, -4.451, -1.888], [-6.294, -1.78, -1.888], [-5.036, 2.67, -1.888], [-1.259, -1.78, -1.888], [-2.518, -4.451, -1.888], [-3.777, 1.78, -1.888], [-5.036, -0.89, -1.888], [-2.518, -3.561, -0.629], [-1.259, 0.89, -0.629], [-2.518, 0.0, -0.629], [-3.777, -2.67, -0.629], [-5.036, 0.0, -0.629], [-6.294, -2.67, -0.629], [0.0, 0.0, -0.629], [-1.259, -2.67, -0.629], [-5.036, -3.561, -0.629], [-3.777, 0.89, -0.629], [-1.259, -1.78, 0.629], [-2.518, -4.451, 0.629], [-3.777, -5.341, 0.629], [-2.518, -0.89, 0.629], [-3.777, 1.78, 0.629], [-5.036, -0.89, 0.629], [-6.294, -1.78, 0.629], [-5.036, 2.67, 0.629], [-3.777, -1.78, 0.629], [-5.036, -4.451, 0.629], [0.0, 0.0, 1.888], [-1.259, -2.67, 1.888], [-2.518, -3.561, 1.888], [-1.259, 0.89, 1.888], [-5.036, -3.561, 1.888], [-3.777, 0.89, 1.888], [-5.036, 0.0, 1.888], [-6.294, -2.67, 1.888], [-2.518, 0.0, 1.888], [-3.777, -2.67, 1.888], [-6.294, -1.78, 3.147], [-5.036, 2.67, 3.147], [-1.259, -1.78, 3.147], [-2.518, -4.451, 3.147], [-3.777, -1.78, 3.147], [-5.036, -4.451, 3.147], [-3.777, 1.78, 3.147], [-5.036, -0.89, 3.147], [-3.777, -5.341, 3.147], [-2.518, -0.89, 3.147], [0.0, -0.002, 4.378], [-3.773, 0.885, 4.393], [-2.518, -3.569, 4.399], [-5.04, -0.004, 4.402], [-2.523, -0.009, 4.409], [-1.263, -2.679, 4.414], [-5.036, -3.556, 4.42], [-1.265, 0.878, 4.409], [-6.294, -2.673, 4.418], [-3.779, -2.677, 4.412], [-5.031, 2.661, 5.59], [-3.766, 1.794, 5.637], [-2.523, -4.458, 5.646], [-5.044, -0.898, 5.658], [-5.029, -4.46, 5.68], [-2.527, -0.917, 5.674], [-1.265, -1.762, 5.682], [-3.789, -1.771, 5.692], [-3.782, -5.327, 5.689], [-6.295, -1.768, 5.701], [-5.035, 3.54, 6.78], [-3.773, 0.864, 6.82], [-2.541, -3.546, 6.844], [-5.034, 0.029, 6.848], [-2.53, -0.02, 6.883], [-1.252, 0.826, 6.889], [-1.27, -2.703, 6.934], [-3.777, -2.693, 6.936], [-5.022, -3.567, 6.941], [-6.298, -2.734, 6.938], [-5.142, 2.767, 7.831], [-2.59, -4.259, 7.971], [-4.939, -0.605, 8.048], [-3.705, 1.377, 8.072], [-2.595, -0.523, 8.171], [-4.986, -4.111, 8.216], [-3.722, -6.041, 8.267], [-3.732, -2.348, 8.299], [-6.376, -2.405, 8.348], [-1.257, -2.448, 8.376], [-6.347, -0.615, 9.154], [-0.032, -0.038, 9.376], [-3.938, 0.48, 9.51], [-3.842, -4.861, 9.588], [-2.48, -1.728, 9.616], [-4.997, -2.722, 9.685], [-6.965, -2.098, 11.509], [-1.934, 0.228, 11.511], [-5.668, 1.375, 11.536], [-5.725, -4.572, 11.529], [-4.371, -1.014, 11.664], [-3.201, -3.327, 11.668], [-3.703, -5.16, 13.561], [-2.417, -1.578, 13.579], [-5.065, 3.183, 13.563], [-6.32, -0.377, 13.61], [-5.19, -2.74, 13.571], [-3.911, 0.838, 13.59], [-3.228, -3.336, 15.6], [-1.961, 0.233, 15.598], [-6.958, -2.163, 15.613], [-5.693, 1.41, 15.618], [-5.642, -4.544, 15.601], [-4.382, -0.986, 15.599], [-3.711, -5.147, 17.634], [-2.452, -1.573, 17.614], [-5.056, 3.182, 17.707], [-6.318, -0.378, 17.67], [-5.158, -2.738, 17.606], [-3.892, 0.83, 17.609]]}, "structure_relaxed_in_r2scan": {"lattice_angstrom": [[-5.035, 3.561, 0.0], [-2.518, -7.121, 0.0], [0.273, 3.706, 31.404]], "species": ["Al", "Al", "Al", "Al", "Al", "Al", "Ti", "Ti", "Ti", "Ti", "O", "O", "O", "O", "O", "O", "O", "O", "O", "O", "C", "C", "C", "C", "C", "C", "C", "C", "C", "C", "C", "C", "C", "C", "C", "C", "C", "C", "C", "C", "C", "C", "C", "C", "C", "C", "C", "C", "C", "C", "C", "C", "C", "C", "C", "C", "C", "C", "C", "C", "C", "C", "C", "C", "C", "C", "C", "C", "C", "C", "C", "C", "C", "C", "C", "C", "C", "C", "C", "C", "C", "C", "C", "C", "C", "C", "C", "C", "C", "C", "C", "C", "C", "C", "C", "C", "C", "C", "C", "C", "C", "C", "C", "C", "C", "C", "C", "C", "C", "C", "C", "C", "C", "C", "C", "C", "C", "C", "C", "C", "C", "C", "C", "C", "C", "C", "C", "C", "C", "C", "C", "C", "C", "C", "C", "C", "C", "C", "C", "C", "O", "O", "O", "O", "O", "O", "O", "O", "O", "O", "Al", "Al", "Ti", "Ti", "Ti", "Ti", "Al", "Al", "Al", "Al", "Al", "Al", "Ti", "Ti", "Al", "Al", "Ti", "Ti", "Al", "Al", "Al", "Al", "Al", "Al", "Ti", "Ti", "Al", "Al", "Ti", "Ti"], "cartesian_positions_angstrom": [[-1.031, 0.082, -11.699], [-4.638, -4.651, -11.692], [-6.007, -2.31, -11.652], [-4.644, 1.271, -11.631], [-2.225, -3.468, -11.647], [-3.444, -1.159, -11.644], [-1.296, -1.751, -9.482], [-4.678, -2.541, -9.241], [-2.503, -5.903, -9.316], [-2.866, 0.978, -9.301], [-4.963, -0.858, -8.459], [-2.498, -4.339, -8.415], [-5.07, -4.356, -8.504], [-2.533, -0.769, -8.439], [-5.061, 2.841, -8.508], [-3.824, -6.158, -7.948], [-6.268, -2.632, -7.921], [-1.236, -2.61, -7.915], [-3.836, 0.93, -7.832], [-3.721, -2.692, -7.767], [-5.017, -0.974, -6.995], [-2.514, -4.528, -6.983], [-5.045, -4.505, -6.973], [-5.046, 2.627, -6.973], [-2.517, -0.96, -6.943], [-3.797, -5.349, -6.865], [-6.281, -1.801, -6.854], [-3.791, 1.793, -6.834], [-1.253, -1.796, -6.846], [-3.762, -1.803, -6.792], [-5.027, 0.009, -5.711], [-7.56, -3.54, -5.713], [-2.52, 0.015, -5.703], [-5.04, -3.544, -5.699], [-2.512, -3.552, -5.701], [-3.786, -6.233, -5.646], [-6.294, -2.675, -5.637], [-3.78, 0.895, -5.622], [-1.249, -2.685, -5.636], [-3.772, -2.679, -5.595], [-5.038, -0.899, -4.421], [-2.518, -0.899, -4.416], [-5.036, -4.459, -4.42], [-5.037, 2.664, -4.42], [-2.518, -4.458, -4.424], [-3.778, -5.348, -4.402], [-6.298, -1.787, -4.398], [-3.777, 1.776, -4.39], [-1.257, -1.788, -4.401], [-3.778, -1.786, -4.38], [-2.518, 0.0, -3.147], [-3.777, -2.67, -3.147], [-5.036, -3.561, -3.147], [-3.777, 0.89, -3.147], [0.0, 0.0, -3.147], [-1.259, -2.67, -3.147], [-2.518, -3.561, -3.147], [-1.259, 0.89, -3.147], [-5.036, 0.0, -3.147], [-6.294, -2.67, -3.147], [-3.777, -5.341, -1.888], [-2.518, -0.89, -1.888], [-3.777, -1.78, -1.888], [-5.036, -4.451, -1.888], [-6.294, -1.78, -1.888], [-5.036, 2.67, -1.888], [-1.259, -1.78, -1.888], [-2.518, -4.451, -1.888], [-3.777, 1.78, -1.888], [-5.036, -0.89, -1.888], [-2.518, -3.561, -0.629], [-1.259, 0.89, -0.629], [-2.518, 0.0, -0.629], [-3.777, -2.67, -0.629], [-5.036, 0.0, -0.629], [-6.294, -2.67, -0.629], [0.0, 0.0, -0.629], [-1.259, -2.67, -0.629], [-5.036, -3.561, -0.629], [-3.777, 0.89, -0.629], [-1.259, -1.78, 0.629], [-2.518, -4.451, 0.629], [-3.777, -5.341, 0.629], [-2.518, -0.89, 0.629], [-3.777, 1.78, 0.629], [-5.036, -0.89, 0.629], [-6.294, -1.78, 0.629], [-5.036, 2.67, 0.629], [-3.777, -1.78, 0.629], [-5.036, -4.451, 0.629], [0.0, 0.0, 1.888], [-1.259, -2.67, 1.888], [-2.518, -3.561, 1.888], [-1.259, 0.89, 1.888], [-5.036, -3.561, 1.888], [-3.777, 0.89, 1.888], [-5.036, 0.0, 1.888], [-6.294, -2.67, 1.888], [-2.518, 0.0, 1.888], [-3.777, -2.67, 1.888], [-6.294, -1.78, 3.147], [-5.036, 2.67, 3.147], [-1.259, -1.78, 3.147], [-2.518, -4.451, 3.147], [-3.777, -1.78, 3.147], [-5.036, -4.451, 3.147], [-3.777, 1.78, 3.147], [-5.036, -0.89, 3.147], [-3.777, -5.341, 3.147], [-2.518, -0.89, 3.147], [-0.003, 0.002, 4.378], [-3.77, 0.888, 4.398], [-2.518, -3.567, 4.395], [-5.035, -0.0, 4.4], [-2.519, -0.007, 4.41], [-1.262, -2.678, 4.412], [-5.034, -3.557, 4.419], [-1.265, 0.889, 4.41], [-6.294, -2.673, 4.418], [-3.779, -2.675, 4.419], [-5.034, 2.668, 5.59], [-3.773, 1.796, 5.637], [-2.518, -4.456, 5.636], [-5.034, -0.897, 5.657], [-5.03, -4.465, 5.679], [-2.52, -0.917, 5.674], [-1.258, -1.767, 5.681], [-3.782, -1.771, 5.694], [-3.775, -5.323, 5.685], [-6.287, -1.764, 5.7], [-5.031, 3.554, 6.773], [-3.772, 0.867, 6.822], [-2.533, -3.549, 6.83], [-5.033, 0.025, 6.85], [-2.525, -0.009, 6.875], [-1.248, 0.837, 6.88], [-1.269, -2.702, 6.914], [-3.771, -2.695, 6.932], [-5.02, -3.573, 6.942], [-6.291, -2.726, 6.93], [-5.128, 2.776, 7.823], [-2.573, -4.26, 7.947], [-4.954, -0.565, 8.079], [-3.709, 1.378, 8.068], [-2.579, -0.488, 8.174], [-4.986, -4.092, 8.225], [-3.705, -6.025, 8.242], [-3.731, -2.318, 8.273], [-6.372, -2.396, 8.335], [-1.287, -2.429, 8.315], [-6.378, -0.593, 9.153], [-0.021, 0.003, 9.343], [-3.972, 0.527, 9.545], [-3.904, -4.918, 9.629], [-2.44, -1.676, 9.564], [-4.986, -2.699, 9.678], [-6.98, -2.099, 11.559], [-1.972, 0.24, 11.588], [-5.687, 1.388, 11.59], [-5.729, -4.552, 11.601], [-4.388, -0.997, 11.701], [-3.196, -3.308, 11.692], [-3.726, -5.152, 13.613], [-2.446, -1.572, 13.645], [-5.078, 3.194, 13.605], [-6.336, -0.37, 13.648], [-5.186, -2.726, 13.603], [-3.92, 0.844, 13.653], [-3.243, -3.332, 15.65], [-1.976, 0.244, 15.65], [-6.972, -2.154, 15.66], [-5.706, 1.418, 15.67], [-5.659, -4.53, 15.645], [-4.403, -0.986, 15.653], [-3.737, -5.139, 17.667], [-2.47, -1.575, 17.655], [-5.074, 3.195, 17.759], [-6.335, -0.377, 17.732], [-5.166, -2.733, 17.651], [-3.906, 0.842, 17.638]]}}], "notes_on_the_results": {"notes": ["the search could add or remove atoms at the chemical potentials given, as if from a reservoir, and the interface energy includes what that gained; had the two crystals been their only source, with pure elements left over, the same cells would give −2.69 J/m², or less if those elements reacted in turn"]}, "run_times": ["structure search with the learned potential PET-MAD, 3 runs (180 to 261 atoms): 1,043 to 2,227 s each on 16 vCPUs (AMD EPYC, Intel Xeon).", "r²SCAN relaxation in our DFT code (180 atoms): 355 s on 16 vCPUs (Intel Xeon).", "r²SCAN single point in our DFT code (180 atoms): 355 s on 16 vCPUs (Intel Xeon)."]}